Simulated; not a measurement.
{"formula": "LaGdO2I2", "space_group": "P4mm", "property": "one free layer's structure and bands, and the energy to peel it off the crystal", "method": {"name": "r²SCAN+rVV10, with HSE06 for the gap that is marked so", "program": "dft", "known_error": "Layers with moments or a Hubbard U are all but untested against measurement, and in our tests of r²SCAN+rVV10 on others its exfoliation energies lay within the wide scatter of measurements for three crystals and 35% under the one measurement for a fourth, the gaps of 11 monolayers were on average a fifth narrower than tunnelling spectra give on a substrate (which itself narrows them), and the ionisation energies of three dichalcogenides were within 0.15 eV of the usual values on a substrate, so that with the narrow gaps their affinities came out 0.4 to 0.6 eV too large, while wide-gap BN's ionisation energy was 1.5 eV too small. Those tests were all without HSE06."}, "notes": ["A layer's two faces differ, and the crystal's layers all point one way, so the free layer's energy includes that of the field across it, which the crystal lacks.", "The gap is called direct or indirect in the zone of the layer's magnetic cell.", "The layer is polar, so its ionisation energies and affinities are for its lower face and then its upper one, by the heights in its structure.", "The layer's other figures leave out spin–orbit coupling.", "The free layer keeps the order of spins that it has within the crystal, and no other was tried.", "The shortest contact between the crystal's layers is I–I.", "The layer was relaxed with about 14 Å of vacuum between its images, keeping its symmetry, and wasn't tested for distortions or unstable vibrations. Its cell is converged to about 0.3% by its stress, with any steps made between relaxations in fixed cells.", "The space group and the ground state are the bulk crystal's, as are the sizes of the errors in the later notes, though their warnings about the method hold for the layer too.", "The remaining notes are on the crystal's structure and ground state.", "The gap in r²SCAN+rVV10 is typically 20 to 30% too narrow, by our tests.", "With spin–orbit coupling a gap in r²SCAN+rVV10 is usually too narrow, so it needn't be nearer the real one than the gap without.", "r²SCAN+rVV10 can choose the wrong magnetic order, or give one to a crystal that really has none."], "caution": "Some of these results are doubtful; see the notes after them.", "values": {"exfoliation_energy_meV_per_Å2": 16.3, "exfoliation_energy_meV_per_atom": 45, "layer_band_gap_eV": 3.58, "layer_gap_is_direct": true, "layer_valence_top_at": "M", "layer_conduction_bottom_at": "M", "layer_band_gap_hse06_eV": 4.66, "layer_band_gap_with_spin_orbit_eV": 3.34, "layer_ionisation_energy_eV": [6.56, 6.83], "layer_electron_affinity_eV": [2.98, 3.25], "layer_step_in_vacuum_level_eV": 0.27, "layer_magnetic_order": "antiferromagnetic", "layer_thickness_between_outermost_nuclei_Å": 6.11, "layer_strain_when_freed_percent": -0.2, "layer_spacing_in_the_crystal_Å": 9.2, "shortest_contact_between_layers_Å": 4.24}, "structure": {"free_layer": {"layer_group_in_its_standard_setting": "p4mm", "cell": {"a": 5.723, "b": 5.723, "gamma": 90.0}, "columns": ["element", "x", "y", "height_Å", "moment_within_its_sphere_μB"], "atoms": [["La", 0.0, 0.5, -1.123, 0.0], ["La", 0.5, 0.0, -1.123, 0.0], ["Gd", 0.0, 0.0, 1.197, -6.87], ["Gd", 0.5, 0.5, 1.197, 6.87], ["O", 0.25, 0.25, 0.101, 0.0], ["O", 0.25, 0.75, 0.101, 0.0], ["O", 0.75, 0.25, 0.101, 0.0], ["O", 0.75, 0.75, 0.101, 0.0], ["I", 0.0, 0.0, -3.056, 0.0], ["I", 0.5, 0.5, -3.056, 0.0], ["I", 0.0, 0.5, 3.056, 0.0], ["I", 0.5, 0.0, 3.056, 0.0]], "relaxed_in": "r²SCAN+rVV10"}, "bulk_crystal": {"cell": {"a": 4.054, "c": 9.202}, "sites": [["La", "1a", 0, 0, 0], ["Gd", "1b", 0.5, 0.5, 0.2514], ["O", "2c", 0.5, 0, 0.1334], ["I", "1a", 0, 0, 0.4533], ["I", "1b", 0.5, 0.5, 0.7931]], "relaxed_in": "r²SCAN+rVV10", "starting_structure": "a calculated one from the Open Quantum Materials Database"}}, "ground_state": {"method": "r²SCAN+rVV10", "program": "dft", "energy_above_hull_meV_per_atom": 13, "magnetic_order": "antiferromagnetic"}, "notes_on_the_results": {"notes": ["Where the edges lie is less sure than the gap, since other valleys may come close.", "In HSE06, by the DFT code, at the same positions and without spin–orbit coupling or a dipole correction, the layer's gap is 4.66 eV. The crystal's gap in HSE06 is 4.51 eV.", "In the DFT code's r²SCAN+rVV10, with no dipole correction, the layer's gap is 3.34 eV with spin–orbit coupling and 3.58 eV without. The run with the coupling was started with the spins along the layer's normal.", "The cell given is the layer's magnetic one, with 2 times the area of its chemical cell."]}, "run_times": {"this_property": ["r²SCAN+rVV10 single point, 4 runs (12 atoms, spin-polarised): from 26 s to 1.7 min (both of those: 48 k-points) on 4 vCPUs (Intel Xeon), summing to 3.3 min.", "r²SCAN+rVV10 relaxation in a fixed cell, 3 runs (12 atoms, 16 k-points, spin-polarised, cell with vacuum, 5 steps): 18 to 24 s each on 16 vCPUs (Intel Xeon), summing to 62 s.", "r²SCAN+rVV10 single point with band energies, 13 runs (12 atoms, 16 k-points, spin-polarised, cell with vacuum): from 20 s (bands at 9 k-points) to 75 s (bands at 34 k-points) on 16 vCPUs, summing to 8.3 min.", "HSE06 single point with band energies (12 atoms, 16 k-points, bands at 2 k-points, spin-polarised, cell with vacuum): 69 s on 32 vCPUs (Intel Xeon).", "HSE06 single point with band energies (12 atoms, 18 k-points, bands at 1 k-point, spin-polarised): 32 s on 16 vCPUs (Intel Xeon).", "r²SCAN+rVV10+SOC single point with band energies, 2 runs (12 atoms, 16 k-points, cell with vacuum): 35 s (with a search for the band edges over many further k-points) and 58 s (bands at 9 k-points) on 16 vCPUs (Intel Xeon).", "Together these used 3.9 vCPU-hours."]}}